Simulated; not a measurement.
{"formula": "Li3LaY2Se6", "space_group": "C2/m", "property": "refractive index and optical absorption", "method": {"name": "r²SCAN by independent particles, moved to HSE06's gap, without excitons, local fields, phonons or spin–orbit coupling", "program": "dft", "known_error": "In our tests on 54 crystals with direct gaps over 1.2 eV, it missed the refractive index measured below the gap by 3% on average, while Abbe numbers were about a quarter too high, and absorption near the edge was often only half the measured."}, "notes": ["r²SCAN misplaces the f levels of La, so the transitions from or to them are unreliable.", "The onsets share the error of HSE06's gap. In our tests on 150 semiconductors to which it gave 1 to 4 eV, HSE06 missed the measured gap by 0.3 eV on average, and was up to about 1 eV too narrow in ionic ones.", "Coordinates of k are in the reciprocal axes of the conventional cell.", "The remaining notes are on the crystal's structure and ground state.", "The gap in r²SCAN is typically 20 to 30% too narrow, by our tests."], "caution": "Some of these results are doubtful; see the notes after them.", "structure": {"cell": {"a": 7.177, "b": 12.445, "c": 6.925, "beta": 110.05}, "sites": [["Li", "2a", 0, 0, 0], ["Li", "4g", 0, 0.3275, 0], ["La", "2d", 0, 0.5, 0.5], ["Y", "4h", 0, 0.1663, 0.5], ["Se", "4i", 0.2386, 0, 0.7555], ["Se", "8j", 0.2434, 0.1729, 0.2469]], "relaxed_in": "r²SCAN", "starting_structure": "a calculated one from the Alexandria database"}, "values": {"refractive_index_at_long_wavelengths": 2.45, "electronic_permittivity": 5.98, "refractive_index_at_589_nm": 2.62, "refractive_index_at_589_nm_by_polarisation": {"perpendicular to the ab plane": 2.53, "along a": 2.66, "along b": 2.66}, "birefringence_at_long_wavelengths": 0.096, "birefringence_at_589_nm": 0.125, "abbe_number": null, "onset_of_direct_absorption_at_1_per_μm_eV": 3.38, "onset_above_band_gap_eV": 0.96, "onset_of_direct_absorption_at_10_per_μm_eV": 3.48, "direct_absorption_at_589_nm_per_μm": 0, "efficiency_of_an_ideal_solar_cell_0.5_μm_thick_by_direct_absorption_percent": 1.6}, "ground_state": {"method": "r²SCAN", "program": "dft", "energy_above_hull_meV_per_atom": 16, "magnetic_order": "none"}, "notes_on_the_results": {"notes": ["Every transition is moved up by 0.42 eV, which makes the least direct gap 2.94 eV, as in HSE06. The band gap in HSE06 is 2.43 eV, and without phonons nothing is absorbed between the two.", "The transition across r²SCAN's least direct gap, at the zone-boundary point k = (0.5, 0.5, −0.5), is weak: its Kane energy 2|p|²/m is 0.02 eV, as a mean over polarisations. The first transition at that point whose mean Kane energy is 1 eV or more lies 0.49 eV higher.", "Direct absorption that is under 1 per μm, but can still matter in a thick piece, begins at the least direct gap of 2.94 eV.", "The polarisations' onsets lie close together: their spread, from where one reaches 1 per μm to where all do, is 0.08 eV.", "Up to 10 eV, the mean ε₂, smoothed by 0.1 eV, has peaks of 10 at 4.0 eV and 11 at 6.4 eV.", "The mean index rises by 0.1540 from 656 to 486 nm, for an Abbe number of 10.5, which doesn't count, since with phonons the crystal would absorb some of that light across its indirect gap.", "Sunlight (AM1.5G) offers 7.2 mA/cm² above the band gap of 2.43 eV, of which a film 500 nm thick on a mirror, with no reflection at its front, absorbs 0.8 by direct transitions. With only the radiative loss of a perfect absorber with that gap, a film's efficiency would be 1.6%. With so indirect a gap a real film also absorbs with a phonon's help, as silicon does, and could be far more efficient.", "Spin–orbit coupling, which is left out, narrows the band gap by 0.08 eV, and may move the onsets by as much."]}, "run_times": {"this_property": ["HSE06 single point with band energies (12 atoms, 36 k-points, bands at 3 k-points): 28 s on 16 vCPUs (Intel Xeon).", "r²SCAN single point with independent-particle optics (12 atoms, 4×4×4 k-mesh, 145 bands, k·p interpolation between the k-points): 2.4 min on 4 vCPUs (Intel Xeon).", "r²SCAN single point with independent-particle optics (12 atoms, 4×4×4 k-mesh, 1 k-point for the optics, 47 empty bands): 32 s on 4 vCPUs (Intel Xeon).", "Together these used 19 vCPU-minutes."]}}